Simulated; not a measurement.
{"material": "amorphous Si₉₄Y₆ oxynitride with 78% N", "family": "silicate glasses and oxynitrides", "design": {"base": "Si", "second": "Y", "second_percent": 6, "third": null, "third_percent": 0, "fourth": null, "fourth_percent": 0, "nitrogen": 78}, "nominal_atomic_percent": {"N": 45.73, "O": 12.9, "Si": 38.89, "Y": 2.48}, "method": "One cell of this glass, which learned potentials quenched from the melt and DFT then relaxed. One cell's values scatter about the glass's. Springs kept the hot anions from pairing. So fast a quench leaves more disorder than a real glass has, and the composition may really crystallise or unmix. VASP then calculated the cells in r²SCAN+rVV10 at one k-point, without spin. A cell counts as relaxed if no force is over 0.15 eV/Å. A learned potential proposes how the ions follow a strain or a field, and directions in which it slides are pinned. That can leave one cell's modulus a fifth too high. The moduli are Voigt's averages, an upper bound. Neighbours are counted within 1.32 times the cation's usual distance to its three nearest anions, and their means are over the cations. The mean bond length averages each kind of bond's median. The formation energy is from the elements' crystals and molecules, whose runs had their own cutoff and k-meshes, with no correction. The electrons' responses are plain r²SCAN's. The spectrum is of independent electrons on a finer mesh, with the empty bands raised by HSE06's shift. Tauc's line is fitted where α is 30,000 to 200,000 per cm, and no gap is given where it ends well below the cells' lowest transitions. The index is at 633 nm, from ε∞ in a finite field, with that spectrum's dispersion.", "check_against_measurements": {"summary": "Against measurements on dense films and bulk glasses of oxides and oxynitrides, this method's mean error, and its root-mean-square error in a change, were: density 1% low and 5% (45 cases); Young's modulus 18% low and 21% (29 cases); index 1% high and 3% (34 cases); dielectric constant κ 3% low and 37% (76 cases); Tauc gap 13% low and 23% (31 cases, and 1 with no value). Over amorphous materials of all sorts, they were 1% high and 2% for 50 bond lengths, and 1% high and 13% for 53 coordination numbers. No formation energy or thermal conductivity was compared.", "properties": {"density": {"bar": "met", "least_change_taken_as_resolved": "12%"}, "Young's modulus": {"bar": "missed, with an error in a change of 21% (23% among films), against a bar of 11% and 64% for predicting no change", "least_change_taken_as_resolved": "26%"}, "refractive index": {"bar": "missed, with an error in a change of 4.1% among films, against a bar of 3.5% and 19% for predicting no change", "least_change_taken_as_resolved": "7%"}, "dielectric constant κ": {"bar": "missed, with an error in a change of 37% (45% among films), against a bar of 15% and 90% for predicting no change", "least_change_taken_as_resolved": "45%"}, "Tauc gap": {"bar": "missed, with an error in a change of 23%, against a bar of 9% and 39% for predicting no change", "least_change_taken_as_resolved": "26%"}, "mean bond length": {"bar": "missed, with an error in a change of 2.7% among films, against a bar of 2% and 22% for predicting no change", "least_change_taken_as_resolved": "4%"}, "mean coordination number": {"bar": "missed, with an error in a change of 13% (15% among films), against a bar of 10% and 69% for predicting no change", "least_change_taken_as_resolved": "17%"}}}, "atoms_in_the_cell": {"N": 44, "O": 13, "Si": 38, "Y": 2}, "density_g_per_cm3": 3.147, "youngs_modulus_gpa": 237.767, "mean_coordination": 4.125, "mean_bond_length_angstrom": 1.764, "formation_energy_ev_per_atom": -1.534, "static_dielectric_constant": 7.948, "refractive_index": 1.954, "tauc_gap_ev": 4.676, "bulk_modulus_gpa": 166.265, "shear_modulus_gpa": 94.228, "electronic_dielectric_constant": 3.72, "hse06_gap_between_levels_at_gamma_ev": 3.591, "failures": [], "structure_from_the_learned_potential": {"cubic_cell_side_angstrom": 10.297, "positions_angstrom": {"N": [[0.805, 0.508, 0.254], [3.488, 1.005, 6.773], [7.468, 4.353, 2.947], [1.251, 2.039, 5.92], [1.939, 9.155, 2.037], [3.862, 3.306, 2.43], [2.721, 1.492, 3.932], [9.703, 3.775, 6.672], [7.836, 7.237, 9.677], [3.851, 9.368, 4.316], [10.258, 5.361, 2.913], [9.304, 2.352, 1.303], [7.926, 6.707, 2.539], [9.163, 0.773, 6.293], [5.171, 6.389, 8.602], [4.624, 8.729, 7.44], [8.156, 4.829, 0.296], [9.958, 2.576, 4.097], [1.874, 7.175, 4.001], [5.451, 3.472, 8.144], [0.157, 7.415, 6.425], [5.153, 0.799, 9.194], [10.235, 5.654, 8.656], [4.588, 5.484, 3.816], [5.268, 2.667, 4.214], [8.01, 9.906, 8.893], [1.411, 9.665, 5.417], [5.78, 7.696, 5.058], [6.435, 0.125, 6.526], [8.403, 5.863, 5.201], [5.702, 6.021, 1.027], [7.792, 8.339, 6.696], [4.955, 0.632, 2.189], [4.3, 7.846, 2.461], [9.416, 8.241, 4.242], [6.864, 9.172, 3.065], [2.077, 4.205, 4.106], [0.177, 8.448, 9.102], [7.537, 1.57, 3.212], [9.766, 2.932, 9.297], [7.632, 3.158, 5.486], [9.288, 8.84, 1.29], [7.644, 5.148, 7.865], [2.789, 5.541, 1.671]], "O": [[4.015, 3.22, 10.245], [0.886, 0.513, 7.912], [2.33, 7.136, 8.266], [3.632, 3.5, 5.922], [1.599, 3.138, 0.774], [3.709, 6.458, 6.272], [5.673, 8.684, 10.122], [7.159, 0.268, 0.847], [1.847, 3.499, 8.019], [6.833, 2.598, 10.248], [10.131, 0.392, 2.86], [5.821, 5.146, 6.165], [2.818, 9.729, 9.068]], "Si": [[8.382, 3.157, 0.119], [3.831, 3.941, 4.114], [0.369, 2.204, 0.291], [8.835, 7.435, 5.702], [8.893, 8.621, 9.876], [1.137, 9.882, 9.167], [7.234, 5.455, 1.634], [8.414, 8.286, 2.769], [0.551, 0.525, 6.343], [4.983, 6.223, 5.273], [2.9, 0.225, 5.116], [1.546, 5.579, 3.164], [4.356, 6.134, 2.175], [8.004, 10.041, 7.107], [1.382, 2.66, 4.297], [5.926, 5.023, 7.816], [3.866, 7.175, 7.71], [5.343, 8.617, 3.683], [3.018, 3.849, 1.12], [8.558, 5.73, 9.203], [2.572, 2.638, 6.811], [2.811, 8.373, 3.245], [6.089, 8.755, 6.401], [0.229, 3.956, 8.143], [5.344, 2.606, 9.543], [8.754, 5.524, 3.512], [6.081, 7.071, 9.94], [6.92, 3.049, 3.86], [8.24, 4.619, 6.331], [0.739, 8.099, 4.938], [4.068, 10.247, 8.022], [4.211, 1.821, 3.07], [0.424, 9.788, 1.651], [6.624, 0.413, 2.364], [0.684, 7.114, 8.047], [9.235, 2.446, 5.68], [9.2, 1.731, 2.844], [6.543, 10.149, 9.733]], "Y": [[3.758, 9.638, 0.855], [5.622, 2.198, 6.373]]}}, "structure_relaxed_by_dft": {"cubic_cell_side_angstrom": 10.297, "positions_angstrom": {"N": [[0.793, 0.503, 0.246], [3.483, 1.001, 6.775], [7.464, 4.361, 2.951], [1.243, 2.036, 5.918], [1.954, 9.161, 2.018], [3.837, 3.295, 2.425], [2.721, 1.492, 3.937], [9.702, 3.778, 6.679], [7.836, 7.243, 9.672], [3.855, 9.367, 4.317], [10.25, 5.375, 2.877], [9.307, 2.347, 1.307], [7.907, 6.717, 2.548], [9.159, 0.765, 6.282], [5.173, 6.387, 8.596], [4.615, 8.722, 7.437], [8.152, 4.837, 0.304], [9.96, 2.581, 4.098], [1.871, 7.178, 3.992], [5.47, 3.455, 8.139], [0.16, 7.42, 6.437], [5.151, 0.805, 9.203], [10.237, 5.652, 8.663], [4.58, 5.487, 3.81], [5.269, 2.688, 4.199], [8.014, 9.908, 8.891], [1.414, 9.658, 5.418], [5.773, 7.692, 5.061], [6.41, 0.123, 6.541], [8.409, 5.863, 5.197], [5.695, 6.024, 1.02], [7.788, 8.344, 6.686], [4.964, 0.638, 2.197], [4.299, 7.845, 2.461], [9.424, 8.235, 4.251], [6.869, 9.176, 3.078], [2.071, 4.21, 4.101], [0.182, 8.443, 9.112], [7.543, 1.567, 3.217], [9.756, 2.942, 9.303], [7.637, 3.16, 5.486], [9.295, 8.831, 1.298], [7.644, 5.154, 7.866], [2.785, 5.532, 1.677]], "O": [[4.03, 3.248, 10.246], [0.892, 0.504, 7.904], [2.331, 7.136, 8.267], [3.623, 3.49, 5.918], [1.613, 3.111, 0.746], [3.707, 6.448, 6.271], [5.664, 8.682, 10.114], [7.154, 0.249, 0.849], [1.844, 3.49, 8.022], [6.826, 2.609, 10.286], [10.15, 0.396, 2.854], [5.812, 5.13, 6.164], [2.824, 9.735, 9.072]], "Si": [[8.384, 3.168, 0.139], [3.824, 3.943, 4.115], [0.361, 2.198, 0.284], [8.838, 7.433, 5.708], [8.894, 8.624, 9.884], [1.138, 9.877, 9.164], [7.227, 5.465, 1.639], [8.417, 8.287, 2.781], [0.546, 0.519, 6.336], [4.982, 6.217, 5.268], [2.9, 0.219, 5.113], [1.53, 5.58, 3.153], [4.354, 6.13, 2.174], [7.995, 10.043, 7.106], [1.384, 2.668, 4.297], [5.929, 5.018, 7.816], [3.866, 7.171, 7.707], [5.345, 8.612, 3.683], [3.013, 3.857, 1.114], [8.56, 5.732, 9.208], [2.564, 2.628, 6.812], [2.812, 8.375, 3.24], [6.085, 8.742, 6.404], [0.227, 3.963, 8.147], [5.35, 2.611, 9.55], [8.761, 5.531, 3.506], [6.09, 7.068, 9.934], [6.925, 3.051, 3.856], [8.241, 4.624, 6.331], [0.745, 8.09, 4.946], [4.08, 10.245, 8.016], [4.213, 1.824, 3.071], [0.43, 9.779, 1.647], [6.63, 0.41, 2.369], [0.683, 7.111, 8.06], [9.247, 2.448, 5.684], [9.207, 1.73, 2.851], [6.546, 10.152, 9.726]], "Y": [[3.779, 9.649, 0.844], [5.614, 2.2, 6.358]]}}, "run_times": ["melt and quench on the learned potential PET-MAD-S 1.6 (with VASP's single points, to correct its pressure), 6 runs (97 to 104 atoms): 3,525 to 8,455 s each on 4 vCPUs (AMD EPYC, Intel Xeon).", "r²SCAN+rVV10 relaxation in VASP, 6 runs (97 to 104 atoms): 197 to 677 s each on 16 vCPUs (AMD EPYC, Intel Xeon).", "r²SCAN response to a field in VASP, 4 runs (97 to 104 atoms): 848 to 1,263 s each on 16 vCPUs (AMD EPYC, Intel Xeon).", "r²SCAN+rVV10 force constants in VASP, 4 runs (97 to 104 atoms): 382 to 638 s each on 16 vCPUs (AMD EPYC, Intel Xeon).", "r²SCAN+rVV10 elastic constants in VASP, 6 runs (97 to 104 atoms): 753 to 844 s each on 16 vCPUs (AMD EPYC, Intel Xeon).", "HSE06 levels in VASP, 4 runs (97 to 104 atoms): 125 to 232 s each on 16 vCPUs (AMD EPYC, Intel Xeon).", "r²SCAN optical spectrum in VASP, 4 runs (97 to 104 atoms): 355 to 793 s each on 16 vCPUs (AMD EPYC, Intel Xeon)."]}